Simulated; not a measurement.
{"formula": "Ba2UVO6", "space_group": "R-3m", "property": "electric field gradients and quadrupole couplings", "method": {"name": "r²SCAN+U (U = 1 eV on uranium and 1 eV on V)", "program": "dft", "known_error": "In our tests on 74 crystals, none a known magnet or with a U, 83 quadrupole couplings lay typically 10% from the measured ones, but small ones can be far off, and in four salts with nearly degenerate d orbitals Fe's Mössbauer splittings were mostly 1.6 to 3 times too large."}, "notes": ["The gradients are for atoms at rest. Vzz is the tensor's principal value of largest size. A coupling is the size of eQVzz/h, for the isotope's tabulated quadrupole moment Q (Stone, IAEA, INDC(NDS)-0833, 2021).", "Spin–orbit coupling is left out, which can move the gradients at and beside U. In our tests it moved some heavy elements' by next to nothing, and Bi's in Bi₂Se₃ by over half.", "The gradients are those of the magnetic state, whose order, uneven filling of the orbitals or slight distortion can give a site a gradient or an asymmetry that the structure's symmetry forbids. Where it makes a site's atoms differ, the largest is given. An NQR line leaves out the hyperfine field of that order, which would split it.", "The remaining notes are on the crystal's structure and ground state.", "The ground state's moments on uranium are the spins alone, without the orbital moments that spin–orbit coupling brings. The real moments on uranium, and their order, may be quite different, or they may vanish.", "In our tests on oxides, the gap in r²SCAN with a U missed measured ones by 0.5 eV on average, and was about as often too wide as too narrow.", "r²SCAN+U can choose the wrong magnetic order, or give one to a crystal that really has none.", "With a U, an order of the d orbitals can distort a crystal far more than it really does."], "caution": "The crystal's structure or ground state is in some doubt; see the notes after the results.", "structure": {"cell": {"a": 5.905, "c": 14.566}, "sites": [["Ba", "6c", 0, 0, 0.249], ["U", "3a", 0, 0, 0], ["V", "3b", 0, 0, 0.5], ["O", "18h", 0.162, 0.838, 0.5811]], "relaxed_in": "r²SCAN+U (U = 1 eV on uranium and 1 eV on V)", "starting_structure": "a calculated one from the Alexandria database"}, "values": {"sites": {"Ba": {"Vzz_1e21_V_per_m2": 1.07, "asymmetry": 0.0, "isotope": "137Ba", "quadrupole_coupling_size_MHz": 6.09, "highest_NQR_line_MHz": 3.05}, "U": {"Vzz_1e21_V_per_m2": null}, "V": {"Vzz_1e21_V_per_m2": 7.78, "asymmetry": 0.0, "isotope": "51V", "quadrupole_coupling_size_MHz": 9.78, "highest_NQR_line_MHz": 2.1}, "O": {"Vzz_1e21_V_per_m2": 1.35, "asymmetry": 0.64, "Vzz_axis": "along its bonds to U and V", "isotope": "17O", "quadrupole_coupling_size_MHz": 0.834, "highest_NQR_line_MHz": 0.234}}}, "ground_state": {"method": "r²SCAN+U", "program": "dft", "energy_above_hull_meV_per_atom": 0, "magnetic_order": "ferromagnetic", "kind_of_order_is_decided_in_this_method": false}, "notes_on_the_results": {"notes": ["In 10²¹ V/m², Vzz comes out as −0.64 (asymmetry 0.00) at U. That isn't given as a value, since the f shell may be partly filled, and this calculation can't be relied on for which of its orbitals are filled.", "By Löwdin's projections, O's p orbital along the axis of Vzz holds 1.59 electrons, and the two across it 1.66 each on average. These counts move charge from anions to cations, so they compare only between sites with like neighbours, and to about 0.03 electron. In our tests an imbalance of under 0.2 electron followed the gradient poorly.", "The remaining notes are on the crystal's structure and ground state.", "The crystal's structure is within 0.1 Å of space group Fm-3m.", "The crystal's relaxation began in space group Fm-3m with 10 atoms in the primitive cell, and didn't keep that symmetry.", "The lowest calculated mixture of competing phases rests on the fitted energy of V, with which that metal's compounds are usually off by 0.1 eV for each of its atoms, and seldom by over 0.3. Alloys and other metal-rich compounds of V are left out in r²SCAN+U, and one of them might lower the mixture.", "The magnetic order is undecided, since the lowest states are too close to rank with confidence.", "The gap depends on the order: in r²SCAN+U and on the same k-points, another state, with opposed spins and no net moment, has a gap that is 0.38 eV wider.", "The electrons with a U may settle in several states, and this is the lowest that a search found in this cell."]}, "run_times": {"this_property": ["r²SCAN+U single point with electric field gradients (10 atoms, 400 k-points, spin-polarised): 35 s on 4 vCPUs (Intel Xeon).", "r²SCAN+U single point (10 atoms, 400 k-points, spin-polarised): 52 s on 4 vCPUs (Intel Xeon).", "Together these used 5.8 vCPU-minutes."]}}